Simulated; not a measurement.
{"formula": "MgV4O10", "space_group": "Pmm2", "property": "refractive index and optical absorption", "method": {"name": "r²SCAN+U by independent particles, moved to HSE06's gap, without excitons, local fields, phonons or spin–orbit coupling", "program": "dft", "known_error": "We have no test on magnets, and in our tests on 54 other crystals with direct gaps over 1.2 eV, it missed the refractive index measured below the gap by 3% on average."}, "notes": ["HSE06 can hold up moments and open a false gap in a compound that is really a metal, as many with one d electron or a mixed valence are.", "The onsets share the error of HSE06's gap. In our tests on seven magnetic oxides of Ti or V, HSE06's gap was 0.9 to 2.2 eV wider than the measured one.", "The remaining notes are on the crystal's structure and ground state.", "r²SCAN+U can choose the wrong magnetic order, or give one to a crystal that really has none.", "A U can give moments to a compound with one d electron that really has none, as it does the metal SrVO₃, and VO₂, whose ions really pair."], "caution": "Some of these results are doubtful; see the notes after them.", "structure": {"cell": {"a": 3.497, "b": 11.318, "c": 4.671}, "sites": [["Mg", "1a", 0, 0, 0], ["V", "2g", 0, 0.3481, 0.1614], ["V", "2h", 0.5, 0.1529, 0.4155], ["O", "1b", 0, 0.5, 0.2568], ["O", "1c", 0.5, 0, 0.2438], ["O", "2g", 0, 0.1726, 0.2543], ["O", "2g", 0, 0.3461, 0.8241], ["O", "2h", 0.5, 0.1201, 0.7577], ["O", "2h", 0.5, 0.3211, 0.2888]], "relaxed_in": "r²SCAN+U (U = 1 eV on V)", "starting_structure": "a calculated one from the Alexandria database"}, "values": {"refractive_index_at_long_wavelengths": 2.11, "electronic_permittivity": 4.44, "refractive_index_at_589_nm": 2.31, "refractive_index_at_589_nm_by_polarisation": {"along a": 2.29, "along b": 2.38, "along c": 2.26}, "birefringence_at_long_wavelengths": 0.162, "birefringence_at_589_nm": 0.127, "abbe_number": null, "onset_of_direct_absorption_at_1_per_μm_eV": 2.1, "onset_above_band_gap_eV": 0.46, "onset_of_direct_absorption_at_10_per_μm_eV": 3.96, "direct_absorption_at_589_nm_per_μm": 1.2, "efficiency_of_an_ideal_solar_cell_0.5_μm_thick_by_direct_absorption_percent": 8.4}, "ground_state": {"method": "r²SCAN+U", "program": "dft", "energy_above_hull_meV_per_atom": 87, "magnetic_order": "antiferromagnetic"}, "notes_on_the_results": {"notes": ["Every transition is moved up by 1.32 eV, which makes the least direct gap 1.64 eV, as in HSE06. That is also its band gap.", "The transition across r²SCAN+U's least direct gap is forbidden or nearly so: its Kane energy 2|p|²/m is under 0.01 eV. No transition at that point up to 3.0 eV higher has a mean Kane energy of 1 eV.", "Direct absorption that is under 1 per μm, but can still matter in a thick piece, begins at the least direct gap of 1.64 eV.", "Some polarisation reaches 1 per μm at 2.09 eV, and each has done so by 3.28 eV. But they don't all reach it at once until 3.57 eV. By axis, it is first reached at 2.10 eV along a, 2.09 eV along b and 3.28 eV along c.", "Up to 9 eV, the mean ε₂, smoothed by 0.1 eV, has 5 peaks, of which the lowest in energy and the most prominent are 0.50 at 2.2 eV, 2.8 at 4.3 eV, 4.5 at 5.9 eV and 7.1 at 7.8 eV.", "Light of 589 nm lies above the direct gap, so the index there is the real part of a complex one, which we haven't tested and which can change fast with the wavelength. The mean index doesn't rise from 656 nm to 486, where it is 2.19 and 2.19, so it has no Abbe number.", "Sunlight (AM1.5G) offers 24.3 mA/cm² above the band gap of 1.64 eV, of which a film 500 nm thick on a mirror, with no reflection at its front, absorbs 7.0. With only the radiative loss of a perfect absorber with that gap, a film's efficiency would be 8.4%. That is as uncertain as the absorption near the edge.", "The shift exceeds the gap that it corrects, so the strength of the absorption near the edge is uncertain. Where that absorption is strong, the index is uncertain too, even at long wavelengths. In a magnet one shift for all transitions is crude, and those within an ion's own shell, which colour many such crystals, are missing.", "The remaining notes are on the crystal's structure and ground state.", "Another structure of this formula, one from the Materials Project in space group P-1, lies 67 meV per atom below the crystal."]}, "run_times": {"this_property": ["HSE06 single point with band energies (30 atoms, 18 k-points, bands at 4 k-points, spin-polarised): 65 s on 16 vCPUs (AMD EPYC).", "r²SCAN+U single point with independent-particle optics (30 atoms, 96 k-points, 245 bands, k·p interpolation between the k-points, spin-polarised): 2.5 min on 16 vCPUs (AMD EPYC).", "r²SCAN+U single point with independent-particle optics (30 atoms, 96 k-points, 1 k-point for the optics, 75 empty bands, spin-polarised): 54 s on 16 vCPUs (AMD EPYC).", "Together these used 71 vCPU-minutes."]}}